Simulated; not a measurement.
{"formula": "Sr3Au4Sn4", "space_group": "Immm", "property": "optical response and colour of a metal", "method": {"name": "r²SCAN", "program": "dft", "known_error": "In our tests on 21 metals, its reflectance near 633 nm missed the measured one by 4 percentage points in the median, but by 19 to 28 in copper, TiN and AuAl₂, and in an earlier test by 38 in VN."}, "notes": ["The spectrum is that of independent particles, without local fields or spin–orbit coupling. The free electrons' damping isn't calculated, but taken as 0.1 eV. The transitions between bands are smeared by 0.1 eV, and their lifetimes, which would smooth peaks and dips, are left out.", "A reflectance is a flat surface's at normal incidence, and the colour is that of its mirror reflection in daylight. They and ε are means over polarisations. The film is free-standing and has that mean ε, and the sunlight is AM1.5G. The sphere is far smaller than the wavelength, and a value for a range is a mean over photon energy.", "r²SCAN puts the filled d bands of Au too high, so any transitions from them begin too low, in a true metal by some tenths of an eV.", "The lowest plasmon is taken as the first energy at which ε₁ rises through zero with an ε₂ under 2, or under 5 if that zero is sharp. The strongest peak of energy loss can lie far higher. Over 8 eV ε₁ often grazes zero, so the plasmon can be many eV wide, and another zero could have counted. Its energy hasn't been tested against measurement."], "values": {"unscreened_plasma_energy_of_free_electrons_eV": 4.24, "least_unscreened_plasma_energy_over_polarisations_eV": 2.5, "polarisation_of_plasmon_and_onset": "along b", "lowest_plasmon_eV": 11.55, "interband_onset_eV": null, "reflectance_percent": {"450 nm": 43, "550 nm": 48, "633 nm": 59, "650 nm": 60}, "permittivity_at_633_nm": {"ε1": -6.1, "ε2": 12}, "interband_ε2": {"0.5 eV": 57, "0.75 eV": 38, "1 eV": 28, "1.25 eV": 22, "1.5 eV": 20, "2 eV": 11, "3 eV": 8.2, "5 eV": 5.6}, "plasmonic_quality_−ε1/ε2_at_633_nm": 0.51, "colour_CIELAB": {"L*": 76, "a*": 6, "b*": 7, "C*": 9}, "sunlight_absorbed_by_an_opaque_piece_percent": 40, "daylight_through_a_10_nm_film_percent": 39, "width_of_hyperbolic_range_eV": 0.0, "absorption_of_a_small_sphere_in_water_um2_per_um3": {"400 to 700 nm": 25, "700 to 1350 nm": 6.6}, "mean_interband_ε2_from_800_to_2500_nm": 31}, "structure": {"cell": {"a": 4.366, "b": 4.711, "c": 28.678}, "sites": [["Sr", "2a", 0, 0, 0], ["Sr", "4j", 0.5, 0, 0.355], ["Au", "4i", 0, 0, 0.4518], ["Au", "4j", 0.5, 0, 0.1895], ["Sn", "4i", 0, 0, 0.2531], ["Sn", "4j", 0.5, 0, 0.095]], "relaxed_in": "r²SCAN", "starting_structure": "a calculated one from the Alexandria database"}, "ground_state": {"method": "r²SCAN", "program": "dft", "energy_above_hull_meV_per_atom": 46, "magnetic_order": "none"}, "notes_on_the_results": {"notes": ["The free electrons' plasma energy is 4.24 eV (4.8 along a, 5.0 along b and 2.5 along c). The plasmon is given for light polarised along b, where the crystal conducts best. With the transitions between bands, the lowest plasmon lies at 11.55 eV, where that polarisation's ε₁ rises through zero and ε₂, with the free electrons' part, is 0.77.", "For light polarised along b, the ε₂ of the transitions between bands is already over 1 at 0.3 eV, the lowest energy that is looked at, so no onset is given. A clear window, in which it stays under 1 just above the plasmon, is looked for only where the plasmon lies under 5 eV.", "At 633 nm, by axis, ε is −5.2 + 5.9i along a, −10 + 16i along b and −2.7 + 14i along c. Depending on the polarisation, it reflects 59% along a, 65% along b and 52% along c, a contrast of 14 points by the unrounded values.", "The absorption of a small sphere of it in water has no strong, clear peak between 0.5 and 5 eV, but rises to 84 μm² per μm³ by 5 eV. The sphere's plasmon needs ε₁ near −3.5 and a small ε₂.", "From 2.41 eV to 3.93 eV, ε₁ is negative for one polarisation and positive for another, and that is the widest of several such stretches. But to count as hyperbolic it has to be larger in size than ε₂ in both, and no such range is 0.05 eV wide. Within that stretch it comes nearest at 2.72 eV, where ε is 2.7 + 5.5i along a, −6.3 + 10i along b and −1.4 + 9.2i along c."]}, "run_times": {"this_property": ["r²SCAN single point with independent-particle optics (11 atoms, 200 k-points, 179 bands, k·p interpolation between the k-points): 3.8 min on 4 vCPUs (AMD EPYC)."]}}